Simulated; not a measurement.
{"series": "Permittivity and gap: rutile TiO₂, as a (hkl) film at −3% biaxial strain", "what_changes": "the film's plane", "about": "These values are gathered from the members' own records, and the series may have further members that aren't given here. A pair of members is compared in the methods that have both. The methods disagree on it if two put it in opposite orders, each by more than any stated margin, and it's otherwise too close to tell if one is within that margin. Signs are counted likewise. A percentage is null where the mean size is within the margin. Agreement between methods doesn't show that they're right.", "quantities": [{"quantity": "1000 over the static permittivity normal to the film", "methods_and_checks": ["DFT in VASP at 0 K, in small ordered cells, from structures that the learned potential PET-MAD proposed. Each functional has its own relaxations. A ferroelectric cell's permittivity is that of one frozen domain. So a dopant or strain that makes it more polar can lower it here, and yet raise it at room temperature, by bringing the Curie point nearer. No such permittivity has a check against measurements. Of the checks against measurements that bear on such cells, r²SCAN+rVV10 passed 1 and missed 3, as the members' records say. Undoped rutile TiO₂ is much too soft here. Its permittivity in r²SCAN+rVV10 is about 270 along a and 440 along c, against a measured 90 and 167 at room temperature, and 115 and 251 at 4 K (Samara and Peercy). So it probably turns polar too readily with strain or dopants. In PBEsol even the stress-free crystal distorts, by its vibration at (½, ½, ¼), which the real one doesn't."], "members": [{"member": "(001)", "r²SCAN+rVV10": 4.2, "PBEsol": 2.7, "LDA": 5.0}, {"member": "(100)", "r²SCAN+rVV10": 5.2, "PBEsol": 3.7, "LDA": 6.1}, {"member": "(101)", "r²SCAN+rVV10": 3.5, "PBEsol": 1.9, "LDA": 4.1}, {"member": "(110)", "note": "Its own record lists a doubt.", "r²SCAN+rVV10": 13.2, "PBEsol": 15.4, "LDA": 12.9}, {"member": "(111)", "note": "By formal charges, its ions' shifts give a polarisation in µC/cm² of 6.8 in r²SCAN+rVV10, 14.7 in PBEsol and 4.4 in the LDA. Its own record lists a doubt.", "r²SCAN+rVV10": 1.8, "PBEsol": 6.7, "LDA": 0.9}], "agreement": {"margin": 0.4, "all methods": {"on_each_member's_sign": {"agree": 5, "disagree": 0}, "on_each_pair's_order": {"agree": 7, "disagree": 3}}, "PBEsol against r²SCAN+rVV10": {"on_each_member's_sign": {"agree": 5, "disagree": 0}, "on_each_pair's_order": {"agree": 7, "disagree": 3}, "mean_difference": 0.5, "mean_absolute_difference_as_percent_of_the_mean_size": 41.9, "mean_absolute_difference_in_changes_between_members_as_percent_of_their_mean_size": 68.2}, "LDA against r²SCAN+rVV10": {"on_each_member's_sign": {"agree": 5, "disagree": 0}, "on_each_pair's_order": {"agree": 10, "disagree": 0}, "mean_difference": 0.22, "mean_absolute_difference_as_percent_of_the_mean_size": 12.5, "mean_absolute_difference_in_changes_between_members_as_percent_of_their_mean_size": 19.2}}}, {"quantity": "1000 over the mean static permittivity", "methods_and_checks": ["DFT in VASP at 0 K, in small ordered cells, from structures that the learned potential PET-MAD proposed. Each functional has its own relaxations. A ferroelectric cell's permittivity is that of one frozen domain. So a dopant or strain that makes it more polar can lower it here, and yet raise it at room temperature, by bringing the Curie point nearer. No such permittivity has a check against measurements. Of the checks against measurements that bear on such cells, r²SCAN+rVV10 passed 1 and missed 3, as the members' records say. Undoped rutile TiO₂ is much too soft here. Its permittivity in r²SCAN+rVV10 is about 270 along a and 440 along c, against a measured 90 and 167 at room temperature, and 115 and 251 at 4 K (Samara and Peercy). So it probably turns polar too readily with strain or dopants. In PBEsol even the stress-free crystal distorts, by its vibration at (½, ½, ¼), which the real one doesn't."], "members": [{"member": "(001)", "r²SCAN+rVV10": 5.5, "PBEsol": 3.9, "LDA": 6.2}, {"member": "(100)", "r²SCAN+rVV10": 6.5, "PBEsol": 4.8, "LDA": 7.4}, {"member": "(101)", "r²SCAN+rVV10": 5.3, "PBEsol": 3.3, "LDA": 6.0}, {"member": "(110)", "note": "Its own record lists a doubt.", "r²SCAN+rVV10": 13.6, "PBEsol": 13.3, "LDA": 13.3}, {"member": "(111)", "note": "By formal charges, its ions' shifts give a polarisation in µC/cm² of 6.8 in r²SCAN+rVV10, 14.7 in PBEsol and 4.4 in the LDA. Its own record lists a doubt.", "r²SCAN+rVV10": 3.8, "PBEsol": 8.0}]}, {"quantity": "the permittivity between fields of ±1 MV/cm normal to the film", "methods_and_checks": ["DFT in VASP at 0 K, in small ordered cells, from structures that the learned potential PET-MAD proposed. Each functional has its own relaxations. Of the checks against measurements that bear on such cells, r²SCAN+rVV10 passed none and missed 1, as the members' records say."], "members": [{"member": "(001)", "r²SCAN+rVV10": 215.0, "PBEsol": 290.0, "LDA": 190.0}, {"member": "(100)", "r²SCAN+rVV10": 176.0, "PBEsol": 217.0, "LDA": 153.0}, {"member": "(101)", "r²SCAN+rVV10": 235.0, "PBEsol": 308.0, "LDA": 214.0}, {"member": "(110)", "note": "Its own record lists a doubt.", "r²SCAN+rVV10": 78.1, "PBEsol": 66.3, "LDA": 80.8}, {"member": "(111)", "note": "The field switches it in every functional. Its own record lists a doubt.", "r²SCAN+rVV10": 306.0, "PBEsol": 370.0, "LDA": 288.0}], "agreement": {"margin": 8.6, "all methods": {"on_each_member's_sign": {"agree": 5, "disagree": 0}, "on_each_pair's_order": {"agree": 10, "disagree": 0}}, "PBEsol against r²SCAN+rVV10": {"on_each_member's_sign": {"agree": 5, "disagree": 0}, "on_each_pair's_order": {"agree": 10, "disagree": 0}, "mean_difference": 48.2, "mean_absolute_difference_as_percent_of_the_mean_size": 26.2, "mean_absolute_difference_in_changes_between_members_as_percent_of_their_mean_size": 39.9}, "LDA against r²SCAN+rVV10": {"on_each_member's_sign": {"agree": 5, "disagree": 0}, "on_each_pair's_order": {"agree": 10, "disagree": 0}, "mean_difference": -16.9, "mean_absolute_difference_as_percent_of_the_mean_size": 8.9, "mean_absolute_difference_in_changes_between_members_as_percent_of_their_mean_size": 11.7}}}, {"quantity": "the gap, in eV", "methods_and_checks": ["DFT in VASP at 0 K, in small ordered cells, from structures that the learned potential PET-MAD proposed. Each functional has its own relaxations, but for the hybrids and any G₀W₀, which are on the r²SCAN+rVV10 structures. Of the checks against measurements that bear on such cells, HSE06 passed 1 and missed none, as the members' records say."], "members": [{"member": "(001)", "r²SCAN+rVV10": 2.27, "PBEsol": 1.88, "LDA": 1.87, "HSE06": 3.5, "dielectric-dependent hybrid": 3.05}, {"member": "(100)", "r²SCAN+rVV10": 2.47, "PBEsol": 2.1, "LDA": 2.09, "HSE06": 3.63, "dielectric-dependent hybrid": 3.26}, {"member": "(101)", "r²SCAN+rVV10": 2.22, "PBEsol": 1.83, "LDA": 1.81, "HSE06": 3.42, "dielectric-dependent hybrid": 2.99, "G₀W₀": 3.52}, {"member": "(110)", "note": "Its own record lists a doubt.", "r²SCAN+rVV10": 2.35, "PBEsol": 1.99, "LDA": 2.0, "HSE06": 3.56, "dielectric-dependent hybrid": 3.23}, {"member": "(111)", "note": "Its own record lists a doubt.", "r²SCAN+rVV10": 2.25, "PBEsol": 1.94, "LDA": 1.84, "HSE06": 3.46, "dielectric-dependent hybrid": 3.05}], "agreement": {"margin": 0.02, "all methods": {"on_each_member's_sign": {"agree": 5, "disagree": 0}, "on_each_pair's_order": {"agree": 9, "disagree": 1}}, "PBEsol against r²SCAN+rVV10": {"on_each_member's_sign": {"agree": 5, "disagree": 0}, "on_each_pair's_order": {"agree": 9, "disagree": 0, "too_close_to_tell": 1}, "mean_difference": -0.364, "mean_absolute_difference_as_percent_of_the_mean_size": 15.7, "mean_absolute_difference_in_changes_between_members_as_percent_of_their_mean_size": 31.7}, "LDA against r²SCAN+rVV10": {"on_each_member's_sign": {"agree": 5, "disagree": 0}, "on_each_pair's_order": {"agree": 9, "disagree": 0, "too_close_to_tell": 1}, "mean_difference": -0.39, "mean_absolute_difference_as_percent_of_the_mean_size": 16.9, "mean_absolute_difference_in_changes_between_members_as_percent_of_their_mean_size": 25.0}, "HSE06 against r²SCAN+rVV10": {"on_each_member's_sign": {"agree": 5, "disagree": 0}, "on_each_pair's_order": {"agree": 9, "disagree": 0, "too_close_to_tell": 1}, "mean_difference": 1.2, "mean_absolute_difference_as_percent_of_the_mean_size": 52.0, "mean_absolute_difference_in_changes_between_members_as_percent_of_their_mean_size": 25.0}, "dielectric-dependent hybrid against r²SCAN+rVV10": {"on_each_member's_sign": {"agree": 5, "disagree": 0}, "on_each_pair's_order": {"agree": 9, "disagree": 0, "too_close_to_tell": 1}, "mean_difference": 0.804, "mean_absolute_difference_as_percent_of_the_mean_size": 34.8, "mean_absolute_difference_in_changes_between_members_as_percent_of_their_mean_size": 40.0}}}]}